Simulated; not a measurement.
{"formula": "CaCu2Au4", "space_group": "I4/mmm", "property": "plasma frequency and Fermi velocity", "method": {"name": "r²SCAN", "program": "The DFT code and BoltzTraP2 26.3.1", "known_error": "In our tests on 28 metals, its plasma frequencies missed the measured ones by 13% in the median and were mostly too high, most of all in the magnets Fe and FeSn, at 1.7 and 2.6 times the measured."}, "notes": ["BoltzTraP2 interpolated the bands from 2728 irreducible k-points. The sums over the Fermi surface are at 300 K, without spin–orbit coupling. The plasma frequency is Drude's, unscreened. All electrons are taken to have one mean free path λ, which isn't calculated. Correlations that make electrons heavier are left out."], "values": {"plasma_frequency_eV": 5.77, "rms_fermi_velocity_1e5_m_per_s": 7.97, "resistivity_times_mean_free_path_1e-16_ohm_m2": 12.7, "lowest_plasma_frequency_eV": 5.4, "highest_plasma_frequency_eV": 5.95, "resistivity_times_mean_free_path_along_best_axis_1e-16_ohm_m2": 12.2, "resistivity_times_mean_free_path_along_worst_axis_1e-16_ohm_m2": 13.9}, "structure": {"cell": {"a": 6.89, "c": 5.198}, "sites": [["Ca", "2a", 0, 0, 0], ["Cu", "4d", 0, 0.5, 0.25], ["Au", "8h", 0.2984, 0.2984, 0]], "relaxed_in": "r²SCAN", "starting_structure": "a calculated one from the Alexandria database"}, "ground_state": {"method": "r²SCAN", "program": "dft", "energy_above_hull_meV_per_atom": 33, "magnetic_order": "none"}, "notes_on_the_results": {"notes": ["The plasma frequency is 5.95 eV in the ab plane and 5.40 along c, with a root mean square of 5.77. On their own k-mesh, these sums have 0.35 states per eV and atom at the Fermi level.", "The resistivity times λ is 12.2 × 10⁻¹⁶ Ω m² in the ab plane and 13.9 along c, with a harmonic mean of 12.7."]}, "run_times": {"this_property": ["r²SCAN single point with band energies, 2 runs (7 atoms, 360 k-points): 18 s (bands at 75 k-points) and 29 s (bands at 196 k-points) on 4 vCPUs (AMD EPYC).", "r²SCAN single point with band energies, 9 runs (7 atoms, 360 k-points): from 13 s (bands at 320 k-points) to 17 s (bands at 1,060 k-points) on 16 vCPUs (AMD EPYC), summing to 2.1 min.", "BoltzTraP2, band interpolation and Boltzmann transport, 5 runs (7 atoms, 4 bands): from 9 s (75 irreducible k-points) to 61 s (2,728 irreducible k-points) on 4 vCPUs (AMD EPYC), summing to 1.8 min.", "Together these used 45 vCPU-minutes."]}}